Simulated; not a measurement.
{"formula": "Cd4Te3S", "space_group": "Pmm2", "property": "point defect", "of": {"defect": "F on Te's site", "site": ["Te", "1c", 0.5, 0, 0.2673]}, "method": {"name": "HSE06 supercell at one k-point, with the atoms held where r²SCAN+rVV10 left them after a search in PBEsol, and corrected for its size", "program": "VASP 6.6.1, with our DFT code for the band gap and the permittivities, and pydefect 0.10.1 for the correction", "known_error": "Twenty donors' levels were 0.13 eV from measured ones on average, but the eight deeper than 0.1 eV were 0.3 off and the worst 1.2."}, "notes": ["Charges from +1 to −1 were calculated, in a supercell of 48 atoms whose images lie 11.0 Å apart. There, at one mean-value k-point, away from Γ, VASP relaxed twelve defect structures with PBEsol, and then, with r²SCAN+rVV10, the best at each charge that the defect held. A relaxation stops, often at its first step in the second functional, once it is predicted to gain under 4 meV more in the first or 8 meV in the second, and that gain is counted. One that runs out of steps may have up to 50 meV left. The size correction (after Kumagai and Oba) uses a static permittivity of 10.3 to 10.6 by axis. Of two sites it is on the one that is lowest at a charge of +1, by 0.40 eV in PBEsol. Its other charges were started only there, and on another site its levels may differ.", "Only the nearest neighbours are listed, so longer bonds may be left out.", "A shallow level's depth isn't the hybrid's own, since the model takes its mass and permittivity from the study in r²SCAN.", "The remaining notes are on the crystal's structure and ground state.", "Without spin–orbit coupling, a narrow gap in r²SCAN+rVV10 of a compound of Sb, Te, Hg or Tl can be too wide as well as too narrow.", "With spin–orbit coupling a gap in r²SCAN+rVV10 is usually too narrow, so it needn't be nearer the real one than the gap without."], "caution": "The crystal's structure or ground state is in some doubt; see the notes after the results.", "values": {"host_band_gap_eV": 1.35, "stable_charges": [1, 0], "transition_levels": [{"charges": "+1/0", "above_valence_band_eV": 1.34, "below_conduction_band_eV": 0.01, "kind": "shallow donor"}]}, "structure": {"cell": {"a": 4.493, "b": 9.017, "c": 6.305}, "sites": [["Cd", "1a", 0, 0, 0], ["Cd", "1b", 0, 0.5, 0.0561], ["Cd", "2h", 0.5, 0.2697, 0.4989], ["Te", "1c", 0.5, 0, 0.2673], ["Te", "2g", 0, 0.2628, 0.7653], ["S", "1d", 0.5, 0.5, 0.2623]], "relaxed_in": "r²SCAN+rVV10", "starting_structure": "a calculated one, made by putting other elements into a structure from the Materials Project or the Crystallography Open Database and relaxing it with the learned potential PET-OMat"}, "ground_state": {"method": "r²SCAN+rVV10", "program": "our DFT code", "energy_above_hull_meV_per_atom": 21, "magnetic_order": "none"}, "notes_on_the_results": {"notes": ["VASP then ran HSE06 on three of the defect's structures and on the perfect cell, with the atoms held. Those are the states that were stable in r²SCAN or might become so, and the hybrid hasn't tested any other charge. The valence-band top is the perfect cell's highest level, moved by r²SCAN's step from its k-point to the true top, and the gap of 1.3 eV is HSE06's by our DFT code. These values leave out spin–orbit coupling, which narrows the ground state's gap by 0.18 eV.", "As the Fermi level rises through the gap, the defect's charge goes from +1 to 0. (+1/0) is shallow: no deeper state of its electron was found, and a hydrogen-like model with a calculated band mass of 0.12 free-electron masses binds it by roughly 0.015 eV. No negative state was found to be stable in the gap (though the crossing (+1/−1) lies only 0.01 eV inside the conduction band).", "Counting from the valence-band top, the study from r²SCAN+rVV10's energies, in the same gap, has (+1/−1) at 1.10 eV.", "At a charge of +1, it has 2 Cd at 2.21 Å, where Te had 4 Cd at 2.81 to 2.84 Å (of which 2 Cd are now 3.94 Å away), and lies 0.8 Å off the site.", "The remaining notes are on the crystal's structure and ground state.", "Another structure of this formula, one from Alexandria in space group Pmn2_1, lies 7 meV per atom below the crystal."]}, "run_times": {"this_property": ["Our DFT code, r²SCAN single point, 2 runs (8 atoms): 12 s (140 k-points) and 21 s (36 k-points) on 4 vCPUs (AMD EPYC).", "Our DFT code, r²SCAN single point with band energies, 4 runs (8 atoms): from 11 s (96 k-points, bands at 4 k-points) to 65 s (96 k-points, bands at 108 k-points) on 4 vCPUs, summing to 2.3 min.", "Our DFT code, HSE06 single point (8 atoms, 72 k-points): 81 s on 16 vCPUs (AMD EPYC).", "Our DFT code, r²SCAN DFPT Γ-point phonons, permittivity and Born charges with their ground state (8 atoms, 96 k-points, 350-point k-mesh for the density and further k-points of its own for the field's response): 9.9 min on 4 vCPUs (Intel Xeon Platinum 8488C).", "pydefect, finite-size charge corrections, 13 runs: 2 to 3 s each on 4 vCPUs (AMD EPYC), summing to 29 s.", "Its runs, timed or not, include those on the perfect crystal, and the semilocal search for the defect's structures."]}}